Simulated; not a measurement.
{"formula": "YMgCo", "space_group": "Cmcm", "property": "magnetic moments under pressure", "method": {"name": "r²SCAN, from cells of slightly less and more volume with the shape and atoms relaxed, at 0 K", "program": "dft", "known_error": "In our tests of r²SCAN on three strongly magnetic metals, the net moment's fall with pressure was within 12% of the measured one in two of them, but three times too small in YFe₂, and in 29 crystals whose d ln m/d ln V was 1 or more, another meta-GGA found no magnetic order in half, and typically differed by a factor of two in the rest."}, "notes": ["The remaining notes are on the crystal's structure and ground state.", "r²SCAN puts the magnetic metals Cr, Fe and Co too low in energy beside many of their compounds, so one that has been made can seem unstable, most of all where that element is among its competing phases.", "r²SCAN can give a metal moments that are too large, or that the real one lacks, and can choose the wrong order."], "values": {"log_moment_slope_with_log_volume": 0.75, "hydrostatic_bulk_modulus_GPa": 53.0}, "structure": {"cell": {"a": 3.947, "b": 17.55, "c": 3.808}, "sites": [["Y", "4c", 0, 0.0888, 0.25], ["Mg", "4c", 0, 0.2969, 0.25], ["Co", "4c", 0, 0.4671, 0.25]], "relaxed_in": "r²SCAN", "starting_structure": "a calculated one from the Alexandria database"}, "ground_state": {"method": "r²SCAN", "program": "dft", "energy_above_hull_meV_per_atom": 14, "magnetic_order": "antiferromagnetic"}, "notes_on_the_results": {"notes": ["With 2% less and more volume (steps of 0.02 in ln V), and the shape and atoms relaxed, in the same magnetic order, the pressure changes by +1.10 and −1.02 GPa, which is a bulk modulus of 53.0 GPa. Each 1% of volume changes a by 0.26%, b by 0.46% and c by 0.28%.", "The integral of the spin density's size, which is 0.70 μB per atom, changes by −1.53% when squeezed and by +1.48% when stretched, so d ln m/d ln V is 0.75."]}, "run_times": {"this_property": ["r²SCAN relaxation in a fixed cell, 7 runs (12 atoms, 360 k-points, spin-polarised): from 29 s to 66 s (both of those: 1 step) on 16 vCPUs (AMD EPYC), summing to 5.4 min."]}}